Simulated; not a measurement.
{"formula": "Cs2O2", "space_group": "Immm", "property": "point defect", "of": {"defect": "Cl on O's site"}, "method": {"name": "HSE06 supercell at one k-point, with the atoms held where r²SCAN+rVV10 left them after a search in PBEsol, and corrected for its size", "program": "VASP 6.6.1, with our DFT code for the band gap and the permittivities, and pydefect 0.10.1 for the correction"}, "notes": ["Charges from +1 to −1 were calculated, in a supercell of 48 atoms whose images lie 9.8 Å apart. There, at one mean-value k-point, away from Γ, VASP relaxed ten defect structures with PBEsol, and then, with r²SCAN+rVV10, the best at each charge that the defect held. A relaxation stops, often at its first step in the second functional, once it is predicted to gain under 4 meV more in the first or 8 meV in the second, and that gain is counted. One that runs out of steps may have up to 50 meV left. The size correction (after Kumagai and Oba) uses a static permittivity of 6.7 to 7.4 by axis.", "Only the nearest neighbours are listed, so longer bonds may be left out.", "The remaining notes are on the crystal's structure and ground state.", "The gap in r²SCAN+rVV10 is typically 20 to 30% too narrow, by our tests."], "caution": "Some of these results are doubtful; see the notes after them.", "values": {"host_band_gap_eV": 3.22, "stable_charges": [0, -1], "transition_levels": [{"charges": "0/-1", "above_valence_band_eV": 1.38, "below_conduction_band_eV": 1.84}]}, "structure": {"cell": {"a": 4.258, "b": 6.384, "c": 7.483}, "sites": [["Cs", "4i", 0, 0, 0.2517], ["O", "4g", 0, 0.383, 0]], "relaxed_in": "r²SCAN+rVV10", "starting_structure": "a measured one from the Crystallography Open Database"}, "ground_state": {"method": "r²SCAN+rVV10", "program": "our DFT code", "energy_above_hull_meV_per_atom": 0, "magnetic_order": "none"}, "notes_on_the_results": {"notes": ["VASP then ran HSE06 on three of the defect's structures and on the perfect cell, with the atoms held. Those are the states that were stable in r²SCAN or might become so, and the hybrid hasn't tested any other charge. The valence-band top is the perfect cell's highest level, moved by r²SCAN's step from its k-point to the true top, and the gap of 3.2 eV is HSE06's by our DFT code.", "As the Fermi level rises through the gap, the defect's charge goes from 0 to −1. (0/−1) lies 1.38 eV above the valence-band top and 1.84 eV below the conduction-band bottom. No positive state was found to be stable in the gap (though the crossing (+1/0) lies only 0.23 eV inside the valence band).", "Counting from the valence-band top, the study from r²SCAN+rVV10's energies, in the same gap, has (0/−1) at 1.30 eV.", "At a charge of 0, with one unpaired electron and 87% of the atoms' spin on one O, it has 1 O at 2.61 Å and 2 Cs at 3.08 Å, where O had 1 O at 1.49 Å and 2 Cs at 3.09 Å, and lies 0.7 Å off the site. At a charge of −1, it has 6 Cs at 2.99 to 3.32 Å and 1 O at 3.13 Å, where O had 1 O at 1.49 Å and 6 Cs at 2.92 to 3.09 Å, and lies 1.1 Å off the site.", "HSE06 often makes so wide a gap too narrow, by a few tenths of an eV or, in the widest, by over 2 eV, so levels may lie further from one edge or both than is given, and one just inside the true gap may be missed."], "on_the_method": {"known_error": "Twenty donors' levels were 0.13 eV from measured ones on average, but the eight deeper than 0.1 eV were 0.3 off and the worst 1.2."}}, "run_times": {"this_property": ["Our DFT code, r²SCAN single point, 2 runs (4 atoms): 4 s (96 k-points) and 6 s (360 k-points) on 4 vCPUs (AMD EPYC).", "Our DFT code, r²SCAN single point with band energies, 3 runs (4 atoms, 96 k-points): from 4 s (bands at 15 k-points) to 7 s (bands at 126 k-points) on 4 vCPUs (AMD EPYC), summing to 15 s.", "Our DFT code, HSE06 single point with band energies (4 atoms, 108 k-points, bands at 2 k-points): 27 s on 16 vCPUs (Intel Xeon).", "Our DFT code, r²SCAN single point with band energies (4 atoms, 192 k-points, bands at 4 k-points): 3 s on 4 vCPUs (AMD EPYC 9R45).", "Our DFT code, r²SCAN DFPT Γ-point phonons, permittivity and Born charges with their ground state (4 atoms, 160 k-points, further k-points of its own for the field's response): 28 s on 4 vCPUs (Intel Xeon 6975P-C).", "pydefect, finite-size charge corrections, 11 runs: 2 to 3 s each on 4 vCPUs (AMD EPYC), summing to 23 s.", "Its runs, timed or not, include those on the perfect crystal, and the semilocal search for the defect's structures."]}}